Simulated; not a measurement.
{"formula": "Er2HfS5", "space_group": "Pnma", "property": "self-trapping of a carrier as a small polaron", "of": {"carrier": "electron"}, "method": {"name": "r²SCAN supercell at one k-point, searched from several distortions in PBEsol, with the carrier's self-interaction avoided by taking its energy from an orbital of the distorted, neutral cell and its forces from a run with a twentieth of it", "program": "VASP 6.6.1, with our DFT code for the permittivities", "known_error": "In 34 cases in oxides and halides, of which only three were free holes, it agreed with measurement on whether a carrier traps itself."}, "notes": ["A starting distortion around a single atom was calculated for Er and Hf, and for no other element. The 4f shell of Er is frozen, so the electron can't go into it here. If it does in the real crystal, it is trapped more deeply.", "Only a few of the crystal's bonds and sites were distorted, so a trap elsewhere isn't ruled out.", "The values leave out spin–orbit coupling.", "The remaining notes are on the crystal's structure and ground state.", "Er is calculated as trivalent, with its 4f electrons held in the core, so their moment and levels are left out. Its PAW file is pslibrary's, regenerated with an added f projector that was set by agreement with VASP.", "The gap in r²SCAN is typically 20 to 30% too narrow, by our tests.", "The ground state's values with spin–orbit coupling are our DFT code's without it, plus the changes that VASP finds in r²SCAN, since our DFT code can't add it with our PAW files that hold 4f electrons in the core."], "values": {"trapping_energy_eV": 0.0}, "structure": {"cell": {"a": 11.498, "b": 7.657, "c": 7.207}, "sites": [["Er", "8d", 0.1793, 0.003, 0.0191], ["Hf", "4c", 0.4951, 0.25, 0.0757], ["S", "4c", 0.2078, 0.25, 0.3081], ["S", "4c", 0.3193, 0.25, 0.8299], ["S", "4c", 0.497, 0.25, 0.4485], ["S", "8d", 0.0956, 0.036, 0.6598]], "relaxed_in": "r²SCAN", "starting_structure": "a calculated one from the Materials Project"}, "ground_state": {"method": "r²SCAN", "program": "our DFT code", "energy_above_hull_meV_per_atom": 25, "magnetic_order_without_4f_moments": "none"}, "notes_on_the_results": {"notes": ["The supercell has 64 atoms, and its images lie 10.5 Å apart. In that cell, at one mean-value k-point, away from Γ, VASP relaxed three starting distortions with PBEsol, in which none bound the electron, and then the likeliest of them with r²SCAN. In r²SCAN, at that k-point, the undistorted cell's lowest empty orbital is 67% on Er, 22% on Hf and 11% on S, counting only what lies within spheres about the atoms, which would miss much of it if it is s-like.", "No self-trapped electron was found. From the likeliest starting structure it spread too far to count as localised in both functionals, even when the forces that it exerts on the atoms were artificially increased. So the trapping energy is given as 0. A large polaron, wider than the cell, isn't ruled out."]}, "run_times": {"this_property": ["Our DFT code, r²SCAN single point (32 atoms, 18 k-points): 33 s on 4 vCPUs (Intel Xeon).", "Our DFT code, r²SCAN DFPT Γ-point phonons, permittivity and Born charges with their ground state (32 atoms, 24 k-points, 144-point k-mesh for the field's response in a reduced basis): 31 min on 16 vCPUs (AMD EPYC)."]}}